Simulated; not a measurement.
{"reaction": "GeMe3(NEtMe) → GeMe3 + NEtMe", "what": "Loss of NEtMe from (ethylmethylamino)trimethylgermane as a radical, in the gas", "ligands": {"Me": "methyl", "NEtMe": "ethylmethylamido"}, "about": "Each species is calculated as one uncharged molecule in vacuum, in its lowest form found, whatever its form in a real solid, liquid or vapour. Molecules are chosen to fill series, and some have never been made.", "series": ["Loss of NEtMe from MMe3(NEtMe) as a radical, in the gas", "Loss of X from GeMe3X as a radical, in the gas", "Loss of NEtMe from Ge(NEtMe)Z3 as a radical, in the gas"], "method": {"program": "The DFT code, in Gaussian basis sets, with all electrons and scalar relativity (X2C).", "structures": "Shapes, conformers and spins were searched with the learned potential OrbMol-v2. The lowest few of each spin were then relaxed in PBE0-D3(BJ), which also gave the harmonic vibrations. That used x2c-TZVPPall on C and H, and the energies' basis on other atoms.", "energies": "Single points on those structures, each with a search for lower electronic states, in x2c-TZVPPall (quadruple zeta from K on) with added diffuse functions, and with no counterpoise correction. Open shells are unrestricted, and so is a singlet where that lowers it. Each species has the spin that is lowest in ωB97M-V, which is the main method. ωB97M(2) is a double hybrid.", "CCSD(T)": "On restricted Hartree–Fock orbitals, in x2c-TZVPPall, plus MP2's change on going to x2c-QZVPPall with added diffuse functions. Hf to Hg instead have cc-pwCVTZ-PP and cc-pwCVQZ-PP, with core potentials. The valence is correlated, with any shells just under it, and the rest is frozen. It isn't extrapolated to a complete basis.", "thermal_terms": "An ideal gas at 1 bar, of rigid rotors with PBE0-D3(BJ)'s unscaled harmonic vibrations. The entropy of modes under about 100 cm⁻¹ is damped by Grimme's formula. Only one conformer counts, so entropies and free energies of floppy molecules are rough. All the methods share these terms, and the spin–orbit shift.", "charges_and_bond_orders": "Intrinsic charges and spin populations come from the DFT code's own form of intrinsic atomic orbitals, and bond orders are Wiberg–Mayer indices in similar orbitals.", "spin_orbit_coupling": "Only degenerate radicals' first-order lowering is counted, from their PBE0 orbitals, or for a free atom from the DFT code's built-in PBE atom."}, "check_against_measurements": "This reaction counts as unchecked, as the check had too few cases like it. On 36 measured main-group bond enthalpies (nearly all to H, halogens or alkyls, and none of them to Ga or In), ωB97M-V is off by a mean of 10 kJ/mol (3.1%), and passes the marks that were set beforehand.", "check_of_the_search": "Of 139 random reactions that were searched again, with 2.5 times the effort and other random starts, 0 of 263 species and 2 of 32 saddles came out over 4 kJ/mol lower. The largest fall in a barrier was 41 kJ/mol (13%). The reaction enthalpies moved by a mean of 0.1 kJ/mol (0.04%). That leaves out 1 whose repeat hadn't ended.", "products_less_reactants": {"enthalpy_at_298_K_kJ_per_mol": {"ωB97M-V": 311.4, "PBE0-D3(BJ)": 297.3, "r²SCAN-D4": 282.7, "ωB97M(2)": 321.9, "CCSD(T)": 322.5}, "agreement": "The 5 values agree on its sign. They span 40 kJ/mol, or 13% of ωB97M-V's.", "its_parts_kJ_per_mol": {"ωB97M-V electronic energy": 324.6, "spin–orbit shift": 0.0, "PBE0-D3(BJ) zero-point energy": -15.6, "heating to 298 K": 2.4}, "PBE0-D3(BJ)_entropy_at_298_K_J_per_mol_K": 192, "ωB97M-V_Gibbs_energy_at_1_bar_kJ_per_mol": {"298 K": 254, "500 K": 215, "700 K": 177}, "D3(BJ)_dispersion's_part_of_PBE0's_value_kJ_per_mol": 19.8}, "the_broken_bond_in_PBE0-D3(BJ)": {"ligand": "NEtMe", "distances_Å": {"Ge–N": 1.849}, "bond_order": 0.84, "relaxed_force_constant_N_per_m": 307, "ligand's_intrinsic_charge_e": -0.34, "ligand's_Bader_charge_e": -0.56, "electronic_energy_to_part_the_unrelaxed_fragments_kJ_per_mol": 321, "their_relaxation_afterwards_kJ_per_mol": {"the rest": -1, "the ligand": -11}}, "ceilings_on_the_rate": {"method": "A rough ceiling, as no path was searched: the equilibrium constant, times the rate at which the two products would rejoin if every collision of hard spheres 5 Å across did so, and at most kT/h. A barrier to rejoining, a change of spin or the need to line up makes the real rate lower, perhaps by powers of ten. It's the forward rate alone, in the high-pressure limit, so a small molecule at a reactor's pressure can be far slower, and a surface far faster. The rates aren't checked against measurements, and an error of 10 kJ/mol changes one 8-fold at 300 °C. The methods share their entropies, whose error can be tenfold too, and isn't in the spread.", "200 °C": {"log10_of_the_rate_per_s": {"ωB97M-V": -14.5, "PBE0-D3(BJ)": -13.0, "r²SCAN-D4": -11.4, "ωB97M(2)": -15.7, "CCSD(T)": -15.8}, "spread_across_methods_in_powers_of_ten": 4.4, "in_ωB97M-V": {"set_by": "the products' parting", "ΔH_kJ_per_mol": 310, "log10_of_the_prefactor_of_exp(−ΔH/RT)_per_s": 19.7}}, "300 °C": {"log10_of_the_rate_per_s": {"ωB97M-V": -8.6, "PBE0-D3(BJ)": -7.3, "r²SCAN-D4": -6.0, "ωB97M(2)": -9.5, "CCSD(T)": -9.6}, "spread_across_methods_in_powers_of_ten": 3.6, "in_ωB97M-V": {"set_by": "the products' parting", "ΔH_kJ_per_mol": 309, "log10_of_the_prefactor_of_exp(−ΔH/RT)_per_s": 19.6}}, "400 °C": {"log10_of_the_rate_per_s": {"ωB97M-V": -4.4, "PBE0-D3(BJ)": -3.3, "r²SCAN-D4": -2.2, "ωB97M(2)": -5.2, "CCSD(T)": -5.3}, "spread_across_methods_in_powers_of_ten": 3.1, "in_ωB97M-V": {"set_by": "the products' parting", "ΔH_kJ_per_mol": 308, "log10_of_the_prefactor_of_exp(−ΔH/RT)_per_s": 19.5}}}, "species": [{"species": "GeMe3(NEtMe)", "name": "(ethylmethylamino)trimethylgermane", "formula": "C6H17GeN", "spin": "singlet", "starts_relaxed": {"by the learned potential": 32, "by DFT, until clearly higher": 2}, "in_PBE0-D3(BJ)": {"bonds_to_the_centre": [{"ligand": "Me", "count": 2, "distances_Å": {"Ge–C": 1.945}, "bond_order": 0.91, "relaxed_force_constant_N_per_m": 262, "ligand's_intrinsic_charge_e": -0.25}, {"ligand": "Me", "count": 1, "distances_Å": {"Ge–C": 1.957}, "bond_order": 0.87, "relaxed_force_constant_N_per_m": 247, "ligand's_intrinsic_charge_e": -0.27}, {"ligand": "NEtMe", "count": 1, "distances_Å": {"Ge–N": 1.849}, "bond_order": 0.84, "relaxed_force_constant_N_per_m": 307, "ligand's_intrinsic_charge_e": -0.34}], "angles_degrees": {"C–Ge–C": [109, 111], "C–Ge–N": [107, 112]}, "centre's_charge_e": {"intrinsic": 1.1, "Bader": 1.76}, "dipole_moment_D": 0.5, "highest_filled_level_eV": -5.77, "orbital_gap_eV": 5.51, "zero_point_energy_kJ_per_mol": 578.4, "entropy_at_298_K_J_per_mol_K": 477, "strongest_harmonic_infrared_bands_[cm⁻¹,km/mol]": [[835, 152], [1026, 60], [1252, 54], [2959, 84], [2999, 69]], "atoms_Å": "Ge 0.000 0.000 0.000; C 1.413 -0.958 -0.932; H 1.146 -2.012 -1.014; H 2.359 -0.886 -0.395; H 1.549 -0.557 -1.937; C -0.173 -0.649 1.838; H 0.782 -0.601 2.360; H -0.519 -1.684 1.841; H -0.898 -0.045 2.386; C -1.706 -0.212 -0.912; H -2.502 0.316 -0.386; H -1.977 -1.268 -0.962; H -1.637 0.182 -1.926; C 2.511 2.086 1.318; C 1.806 2.206 -0.029; N 0.418 1.800 -0.060; C -0.469 2.694 0.643; H 3.537 2.456 1.252; H 2.000 2.661 2.092; H 2.552 1.045 1.648; H 2.355 1.621 -0.772; H 1.860 3.249 -0.367; H -1.509 2.407 0.471; H -0.317 2.731 1.733; H -0.351 3.716 0.264"}}, {"species": "GeMe3", "name": "trimethylgermanium", "formula": "C3H9Ge", "spin": "doublet", "⟨S²⟩_in_ωB97M-V": 0.751, "starts_relaxed": {"by the learned potential": 16, "by DFT, until clearly higher": 1}, "in_PBE0-D3(BJ)": {"bonds_to_the_centre": [{"ligand": "Me", "count": 3, "distances_Å": {"Ge–C": 1.962}, "bond_order": 0.94, "relaxed_force_constant_N_per_m": 238, "ligand's_intrinsic_charge_e": -0.24}], "angles_degrees": {"C–Ge–C": [110]}, "centre's_charge_e": {"intrinsic": 0.71, "Bader": 1.12}, "centre's_intrinsic_spin_population": 0.85, "dipole_moment_D": 0.63, "highest_filled_level_eV": -5.24, "orbital_gap_eV": 3.33, "zero_point_energy_kJ_per_mol": 285.1, "entropy_at_298_K_J_per_mol_K": 354, "strongest_harmonic_infrared_bands_[cm⁻¹,km/mol]": [[592, 64], [840, 120], [3043, 33], [3132, 24], [3158, 20]], "atoms_Å": "Ge 0.000 0.000 0.000; C 1.305 0.403 -1.408; H 0.815 0.469 -2.379; H 1.784 1.363 -1.193; H 2.074 -0.368 -1.454; C -1.364 1.409 0.058; H -0.885 2.368 0.274; H -2.096 1.201 0.838; H -1.881 1.484 -0.898; C 0.912 -0.106 1.733; H 1.391 0.853 1.950; H 1.676 -0.882 1.718; H 0.201 -0.328 2.529"}}, {"species": "NEtMe", "name": "ethylmethylaminyl radical", "formula": "C3H8N", "smiles": "CC[N]C", "spin": "doublet", "⟨S²⟩_in_ωB97M-V": 0.754}], "run_times": ["search over shapes, conformers and spins, with the learned potential OrbMol-v2, 3 runs (12 to 25 atoms): 22 to 239 s each on 4 vCPUs (AMD EPYC, Intel Xeon).", "PBE0-D3(BJ) relaxations and vibrations, in the DFT code (25 atoms): 302 s on 8 vCPUs (AMD EPYC).", "single points in four functionals, with PBE0's charges and bond orders, in the DFT code (25 atoms): 172 s on 8 vCPUs (AMD EPYC).", "PBE0-D3(BJ) relaxations and vibrations, in the DFT code, 2 runs (12 to 13 atoms): 32 to 67 s each on 4 vCPUs (AMD EPYC).", "single points in four functionals, with PBE0's charges and bond orders, in the DFT code, 2 runs (12 to 13 atoms): 47 to 63 s each on 4 vCPUs (AMD EPYC).", "CCSD(T) in a triple-zeta basis, and MP2 in a quadruple-zeta one, in the DFT code (25 atoms): 508 s on 32 vCPUs (AMD EPYC).", "CCSD(T) in a triple-zeta basis, and MP2 in a quadruple-zeta one, in the DFT code (13 atoms): 96 s on 16 vCPUs (AMD EPYC).", "CCSD(T) in a triple-zeta basis, and MP2 in a quadruple-zeta one, in the DFT code (12 atoms): 94 s on 8 vCPUs (AMD EPYC).", "PBE0-D3(BJ) single points of the two unrelaxed fragments, in the DFT code (13 atoms): 9 s on 8 vCPUs (AMD EPYC)."]}